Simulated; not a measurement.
{"material": "amorphous Zn₇₁Ga₁₅W₁₄ oxide", "nominal_atomic_percent": {"Ga": 6.37, "O": 57.54, "W": 5.94, "Zn": 30.15}, "how_its_cells_were_made": "The learned potential PET-MAD-S 1.6 cooled 6 melts of about 99 atoms (starting temperature 2200 to 2700 K) at 48 to 60 K/ps, with its pressure corrected to DFT's, to 45% of their starting temperature, and then to 300 K in a few ps. VASP, in r²SCAN+rVV10 without spin, then relaxed each glass's atoms and volume at 0 K. Springs kept the hot anions from pairing. So fast a quench leaves more disorder than a real glass has, and the composition may really crystallise or unmix.", "cell": "Number 1 of 6. One cell's values scatter about the glass's.", "atoms_in_the_cell": {"Ga": 6, "O": 57, "W": 6, "Zn": 30}, "structure": {"method": "A learned potential's quench, last relaxed in r²SCAN+rVV10 by our DFT code.", "cubic_cell_side_angstrom": 10.666, "positions_angstrom": {"Ga": [[9.92, 7.71, 10.51], [7.11, 0.81, 5.7], [5.89, 4.38, 3.54], [10.18, 3.84, 6.41], [8.59, 3.24, 4.02], [1.35, 1.24, 6.71]], "O": [[5.91, 2.13, 6.08], [1.33, 0.74, 4.94], [4.39, 7.19, 9.4], [3.54, 2.23, 0.02], [10.39, 8.62, 1.35], [2.22, 9.64, 2.89], [6.32, 9.99, 4.94], [0.72, 7.73, 9.11], [0.91, 2.99, 7.11], [4.7, 7.67, 1.68], [0.74, 3.3, 10.58], [8.28, 1.51, 4.43], [6.14, 8.38, 7.76], [8.07, 4.44, 10.57], [10.41, 5.15, 8.67], [6.63, 7.19, 5.06], [2.81, 1.48, 7.85], [1.87, 5.93, 4.01], [4.43, 5.47, 3.8], [8.15, 0.03, 6.99], [1.9, 6.52, 6.66], [2.21, 5.58, 0.84], [4.74, 3.57, 8.33], [8.7, 3.11, 7.27], [7.14, 5.34, 7.66], [4.69, 0.19, 2.35], [3.66, 8.09, 4.73], [3.64, 9.77, 10.32], [8.12, 7.04, 0.5], [7.78, 0.43, 1.76], [9.86, 5.59, 5.96], [7.17, 8.48, 2.7], [8.62, 3.58, 2.2], [2.6, 3.0, 2.89], [6.75, 5.56, 2.23], [3.55, 8.96, 7.72], [10.37, 3.49, 4.5], [0.09, 0.16, 7.49], [5.29, 0.33, 8.33], [9.45, 9.42, 4.18], [9.36, 6.11, 2.89], [10.29, 5.9, 0.46], [4.95, 4.72, 0.33], [6.37, 2.28, 10.38], [9.1, 9.12, 9.55], [2.36, 5.09, 8.96], [4.57, 6.37, 6.49], [3.73, 0.02, 5.46], [7.29, 4.34, 4.8], [1.04, 0.19, 10.44], [6.34, 9.36, 10.2], [1.25, 8.92, 5.69], [0.05, 1.16, 2.24], [9.09, 7.97, 6.71], [5.77, 2.85, 2.63], [3.13, 4.16, 5.89], [8.93, 1.39, 9.94]], "W": [[4.91, 3.21, 10.09], [2.54, 9.6, 4.7], [0.96, 4.97, 10.16], [4.86, 9.39, 8.95], [3.14, 5.88, 5.48], [8.36, 5.38, 1.41]], "Zn": [[9.16, 8.12, 2.7], [7.97, 6.21, 6.03], [4.42, 1.25, 6.82], [7.26, 2.26, 1.46], [5.28, 8.44, 5.95], [7.99, 10.49, 10.57], [10.05, 9.65, 6.04], [10.42, 1.66, 0.38], [5.64, 6.39, 8.17], [3.82, 9.39, 1.58], [6.72, 3.68, 6.72], [7.97, 8.96, 7.96], [2.62, 7.3, 8.42], [3.94, 6.41, 0.43], [0.02, 5.56, 4.16], [7.79, 8.68, 4.81], [9.21, 0.37, 3.13], [4.05, 1.91, 2.54], [5.63, 7.18, 3.36], [2.71, 3.59, 7.74], [2.68, 0.78, 9.69], [0.31, 9.72, 9.06], [8.57, 4.46, 8.76], [2.71, 4.84, 2.59], [1.05, 2.16, 3.61], [6.51, 8.07, 0.91], [0.85, 10.12, 1.59], [10.6, 6.84, 7.37], [6.38, 10.31, 2.93], [9.1, 1.32, 8.07]]}}, "density": {"method": "The volume that VASP's r²SCAN+rVV10 gave after the learned potential's quench.", "known_error": "It was 4% from the measured density (root mean square) in 45 oxide glasses and dense films.", "g_per_cm3": 6.01}, "thermal_conductivity": {"method": "Calculated by the harmonic theory of Allen and Feldman, in r²SCAN+rVV10 without spin, by our plane-wave PAW DFT code. That relaxed the cell's atoms again at its volume, to 0.003 eV/Å, and found its force constants by perturbation theory, at 500 eV and Γ. They were interpolated to 4×4×4 wavevectors, with the long-ranged forces of the Born charges. A mode's diffusivity sums its couplings to the others by the heat flux, and we gave that sum's delta function a Gaussian's standard deviation of 0.97 meV, which is four spacings of the lower half of the modes. The modes have Bose–Einstein statistics, and the structure is frozen at every temperature. Anharmonicity, the long free paths of sound waves, any electrons' heat and a film's interfaces are left out.", "known_error": "It usually reads low, and it failed its check on films. For about 55 bulk oxide glasses at room temperature, it gave a median 0.8 of the measured value, and 0.65 to 1.1 for eight in ten. About a quarter of those were measured as diffusivities, which we multiplied by our own heat capacities. For 19 oxide and nitride films the median was 0.8 too, but that range was 0.5 to 1.6, and it predicted the changes between one laboratory's films no better than assuming none. In–Zn and In–Ga–Zn oxides read 0.45 to 0.75, and no oxide of Hf or Zr could be checked. Other temperatures are nearly unchecked, and the cold values can be much lower still, as Si₃N₄'s was at 100 K.", "at_300_k_w_per_m_k": 0.715, "along_x_y_and_z_at_300_k_w_per_m_k": [0.727, 0.672, 0.744], "by_temperature_w_per_m_k": {"100 K": 0.428, "150 K": 0.545, "200 K": 0.624, "250 K": 0.677, "300 K": 0.715, "400 K": 0.761, "500 K": 0.786, "600 K": 0.801}}, "dielectric_response": {"method": "Perturbation theory in r²SCAN+rVV10 by our DFT code, on a shifted 2×2×2 mesh, with the ions' part from the harmonic modes at Γ. One soft mode can dominate that part in a cell.", "known_error": "These weren't themselves checked against measurements. In 356 oxide cells both constants were a median 2% above those of a method in VASP, whose static constant erred by about 25% against measured oxides. That one was 1.6 to 1.8 times too high for five of nine films with much La or Zr, and only 0.4 to 0.6 of the four highest measured constants, those of Nb₂O₅, SrTa₂O₆, LaLuO₃ and a bismuth borate.", "electronic_dielectric_constant": 4.07, "static_dielectric_constant": 14.2, "mean_born_charges_e": {"Ga": 2.88, "O": -2.04, "W": 5.53, "Zn": 2.19}}, "run_times": ["r²SCAN+rVV10 relaxation, perturbation theory with a field and Allen–Feldman sums in our DFT code (99 atoms): 588 s on 16 vCPUs (AMD EPYC)."]}